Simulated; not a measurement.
{"formula": "Nb3Mo3SnSi", "space_group": "R3", "property": "electric field gradients and quadrupole couplings", "method": {"name": "r²SCAN", "program": "dft", "known_error": "In our tests on 74 crystals, 83 quadrupole couplings of various elements lay typically 10% from the measured ones, and within 25% four times in five, though small ones can be far off."}, "notes": ["The gradients are for atoms at rest. Vzz is the tensor's principal value of largest size. A coupling is the size of eQVzz/h, for the isotope's tabulated quadrupole moment Q (Stone, IAEA, INDC(NDS)-0833, 2021).", "Spin–orbit coupling is left out, which can move the gradients at and beside Sn. In our tests it moved some heavy elements' by next to nothing, and Bi's in Bi₂Se₃ by over half.", "The remaining notes are on the crystal's structure and ground state.", "r²SCAN puts grey tin, the reference for Sn, about 0.1 eV per atom too far below white tin, the metal (against the real difference in Mehl et al., arXiv:2010.07168). So a metal's formation energy can be about 0.1 eV too high for each Sn atom, as our fit to measured intermetallics also finds, with a wide scatter. That changes its energy above the hull only where elemental Sn is a competing phase."], "caution": "Some of these results are doubtful; see the notes after them.", "values": {"sites": {"Nb": {"Vzz_1e21_V_per_m2": 4.38, "asymmetry": 0.13, "Vzz_axis": "towards a neighbouring Mo", "isotope": "93Nb", "quadrupole_coupling_size_MHz": 33.9, "highest_NQR_line_MHz": 5.64}, "Mo": {"Vzz_1e21_V_per_m2": 7.32, "asymmetry": 0.02, "isotope": "95Mo", "quadrupole_coupling_size_MHz": 3.9, "highest_NQR_line_MHz": 1.17}, "Sn": {"Vzz_1e21_V_per_m2": 0.14, "asymmetry": 0.0}, "Si": {"Vzz_1e21_V_per_m2": 0.04, "asymmetry": 0.0}}}, "structure": {"cell": {"a": 7.198, "c": 8.831}, "sites": [["Nb", "9b", 0.0047, 0.7513, 0], ["Mo", "9b", 0.0855, 0.4159, 0.1629], ["Sn", "3a", 0, 0, 0.7469], ["Si", "3a", 0, 0, 0.248]], "relaxed_in": "r²SCAN", "starting_structure": "a calculated one from the Materials Project"}, "ground_state": {"method": "r²SCAN", "program": "dft", "energy_above_hull_meV_per_atom": 41, "magnetic_order": "none"}, "notes_on_the_results": {"notes": ["Among the atoms of Nb, Vzz lies along 3 different directions.", "By Löwdin's projections, Nb's d orbitals hold 4.38 electrons, and dxy + dx²−y² − (dxz + dyz)/2 − dz² is +0.05, with z along the axis of Vzz. These counts move charge from anions to cations, so they compare only between sites with like neighbours, and to about 0.03 electron. A positive imbalance makes Vzz more positive, but uneven p orbitals, which aren't counted, often outweigh it.", "At Mo, Sn and Si, a coarser mesh of k-points may change the gradient by up to a quarter, or by 0.04 × 10²¹ V/m² where it is small."]}, "run_times": {"this_property": ["r²SCAN single point with electric field gradients, 2 runs (8 atoms): 21 s (1,458 k-points) and 37 s (3,456 k-points) on 16 vCPUs (AMD EPYC).", "r²SCAN single point (8 atoms, 686 k-points): 48 s on 4 vCPUs (AMD EPYC).", "Together these used 19 vCPU-minutes."]}}